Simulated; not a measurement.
{"material": "amorphous Al₃O₃N", "defect": "N vacancy", "method": "These results are calculated by density functional theory, in the hybrid HSE06 unless a key names another functional. The film is modelled by 6 periodic cells, with no surface, which were chosen from 12 for a low energy and a wide gap. First the learned potential PET-MAD-S 1.6 quenched them from the melt at about 60 K/ps, with springs to keep hot anions from pairing. r²SCAN then aged each by keeping whichever of over 100 local disturbances lowered it, and r²SCAN+rVV10 relaxed it to zero stress. Plain r²SCAN then relaxed its atoms once more. Each site is a random N atom of a cell. The film only relaxes about the defect, and isn't melted or annealed with it. The search can move the defect by a bond or more, and to another place at each charge. Our plane-wave PAW DFT code relaxed each charge at fixed volume and spin, first in r²SCAN (500 eV) from distorted starts and from the neighbouring charges' structures, and then in HSE06 (450 eV) from the best of those, at the k-point (¼, ¼, ¼), with Γ too for the band edges. Spin–orbit coupling and zero-point motion are left out. Charged cells have Kumagai and Oba's correction, and vertical levels that of Gake et al., both in our own code, with the film's dielectric constants from perturbation theory in r²SCAN, at Γ in one to three of its cells. A carrier that is trapped away from the defect gets a point charge of its own, even in a neutral cell. Where such a neutral has one pair and no spin, the defect's point charge is shifted by the dipole of the ions' moves. With a distant carrier the correction is rough, and can be off by more than the error stated below.", "known_error": "In our tests, mostly on vacancies, H and main-group guests in oxides and nitrides, a site's thermodynamic level in HSE06 moved by 0.05 eV in VASP at the same structures (root mean square), by 0.2 in a cell four times as large, and by 0.2 with 60% more starts, which moved a mean of six sites by 0.1. Most hardly moved, and a few by 1 eV or more. Those starts moved HSE06's vertical levels by 0.4 eV, and formation energies in both HSE06 and r²SCAN by 0.2, apart from two sites in Si₃N₄. Where we compared them, HSE06's gaps of such cells lay from about 1.5 eV under measured ones (SiO₂ and AlN) to about 1 over (Nb₂O₅), so whether a level near an edge is in a real film's gap isn't settled.", "check_against_measurements": "We found no measured level of an identified defect in an amorphous nitride. In HSE06, eleven vertical levels in amorphous oxides were 0.9 eV from measured absorption, photoemission and detrapping energies (root mean square), which misses our bar of 0.6, though an absorption also has the attraction that these leave out. The error in a change was 1.2 eV, against 2.1 for predicting none. HSE06's thermodynamic levels in two silicate glasses failed against redox potentials in melts: under 80% of pairs were in order, and changes were worse than predicting none. A melt compensates each charge and these cells don't, and the errors follow the defect's charge, by about 1 eV for each unit.", "definitions": "A level is the Fermi level at which two relaxed charges are equal in energy, whatever barrier lies between them. A vertical level keeps the atoms of its first charge, and has no attraction between electron and hole. Each method's edges are its own highest filled and lowest empty levels of the same cell with nothing added. They can be tail states, and they and the film's own traps can lie on the miscoordinated atoms that a fast quench leaves. U is the level at which a charge gains an electron less that at which it loses one. It is given only at sites where every carrier is on or beside the defect, so its mean needn't be the difference of the mean levels. A carrier counts as spread if under about half of it lies in a sphere of 15 atoms' volume. So small a cell can't hold a shallow, hydrogen-like state. A state with no unpaired electron is spin-restricted. Some vertical levels' final states were also tried with two unpaired electrons, of parallel or opposed spins, and the lowest that is on or beside the defect counts. Each method has its own state of each charge, which is the lowest that it found before any correction, except that one with a spread carrier has to be 0.7 eV lower to count, and one with a carrier trapped elsewhere 0.5 eV. Charges that weren't tried can be lower, as the film itself can trap further carriers. A bond is any contact within 0.45 Å of the covalent radii's sum that no third atom bridges at over 80°. But two cations, or two anions, that have two N or O neighbours in common count as bonded only if they share a filled orbital near the gap. Formation energies have the Fermi level at the method's own valence edge, and exchange atoms with N₂ molecules. They leave out what the glass itself gained, where undoing the defect shows a gain. That as first relaxed is of the vacancy where it was made, with no search.", "charges_tried": ["+3", "+2", "+1", "0", "−1"], "sites": 6, "levels": [{"charges": "+3/+2", "above_valence_edge_in_hse06_ev": null, "below_conduction_edge_in_hse06_ev": null, "above_valence_edge_by_site_in_hse06_ev": [3.19, 2.94, 3.4, null, null, 1.64], "above_valence_edge_in_r2scan_ev": null, "notes_on_hse06": ["At 2 of the 6 sites there is no value, as our model of point charges can't reliably place the carriers of charge +2."]}, {"charges": "+2/+1", "above_valence_edge_in_hse06_ev": null, "below_conduction_edge_in_hse06_ev": null, "above_valence_edge_by_site_in_hse06_ev": [3.57, 2.42, 2.94, null, null, 1.68], "above_valence_edge_in_r2scan_ev": null, "notes_on_hse06": ["At 1 of the 6 sites there is no value, as our model of point charges can't reliably place the carriers of charge +2 and +1.", "At 1 of the 6 sites there is no value, as our model of point charges can't reliably place the carriers of charge +2."]}, {"charges": "+1/0", "above_valence_edge_in_hse06_ev": null, "below_conduction_edge_in_hse06_ev": null, "above_valence_edge_by_site_in_hse06_ev": [4.03, 4.52, null, null, 3.66, 3.86], "above_valence_edge_in_r2scan_ev": null, "notes_on_hse06": ["At 1 of the 6 sites there is no value, as our model of point charges can't reliably place the carriers of charge 0.", "At 1 of the 6 sites there is no value, as our model of point charges can't reliably place the carriers of charge +1."]}, {"charges": "0/−1", "above_valence_edge_in_hse06_ev": null, "below_conduction_edge_in_hse06_ev": null, "above_valence_edge_by_site_in_hse06_ev": [3.82, 4.04, null, 3.46, 3.93, 3.64], "above_valence_edge_in_r2scan_ev": null, "notes_on_hse06": ["At 1 of the 6 sites there is no value, as our model of point charges can't reliably place the carriers of charge 0 and −1."]}, {"charges": "+3/+1", "above_valence_edge_in_hse06_ev": null, "below_conduction_edge_in_hse06_ev": null, "above_valence_edge_by_site_in_hse06_ev": [3.38, 2.68, 3.17, null, 3.12, 1.66], "above_valence_edge_in_r2scan_ev": null, "notes_on_hse06": ["At 1 of the 6 sites there is no value, as our model of point charges can't reliably place the carriers of charge +1."]}, {"charges": "+1/−1", "above_valence_edge_in_hse06_ev": null, "below_conduction_edge_in_hse06_ev": null, "above_valence_edge_by_site_in_hse06_ev": [3.93, 4.28, null, null, 3.79, 3.75], "above_valence_edge_in_r2scan_ev": null, "notes_on_hse06": ["At 1 of the 6 sites there is no value, as our model of point charges can't reliably place the carriers of charge −1.", "At 1 of the 6 sites there is no value, as our model of point charges can't reliably place the carriers of charge +1."]}], "vertical_levels": [{"from_charge": "+2", "to_charge": "+3", "above_valence_edge_in_hse06_ev": null, "below_conduction_edge_in_hse06_ev": null, "above_valence_edge_by_site_in_hse06_ev": [1.72, 0.86, 1.55, null, null, -0.19], "notes_on_hse06": ["At 2 of the 6 sites there is no value, as a carrier lay away from the defect, the orbital nearest the gap wasn't the defect's, the changed state wasn't found on it, a calculation failed, or a relaxed state is in doubt. Any mean leaves such sites out.", "At 1 of the 6 sites it lies within the valence band."]}, {"from_charge": "+2", "to_charge": "+1", "above_valence_edge_in_hse06_ev": null, "below_conduction_edge_in_hse06_ev": null, "above_valence_edge_by_site_in_hse06_ev": [4.54, 4.36, 4.72, null, null, 3.07], "notes_on_hse06": ["At 2 of the 6 sites there is no value, as a carrier lay away from the defect, the orbital nearest the gap wasn't the defect's, the changed state wasn't found on it, a calculation failed, or a relaxed state is in doubt. Any mean leaves such sites out."]}, {"from_charge": "+1", "to_charge": "+2", "above_valence_edge_in_hse06_ev": null, "below_conduction_edge_in_hse06_ev": null, "above_valence_edge_by_site_in_hse06_ev": [1.64, 0.34, 1.0, null, -0.36, 0.12], "notes_on_hse06": ["At 1 of the 6 sites there is no value, as a carrier lay away from the defect, the orbital nearest the gap wasn't the defect's, the changed state wasn't found on it, a calculation failed, or a relaxed state is in doubt. Any mean leaves such sites out.", "At 1 of the 6 sites it lies within the valence band."]}, {"from_charge": "+1", "to_charge": "0", "above_valence_edge_in_hse06_ev": {"mean": 4.78, "sites": 1}, "below_conduction_edge_in_hse06_ev": {"mean": -0.26, "sites": 1}, "above_valence_edge_by_site_in_hse06_ev": [null, null, null, null, 4.78, null], "notes_on_hse06": ["At 5 of the 6 sites there is no value, as a carrier lay away from the defect, the orbital nearest the gap wasn't the defect's, the changed state wasn't found on it, a calculation failed, or a relaxed state is in doubt. Any mean leaves such sites out.", "At 1 of the 6 sites it lies within the conduction band."]}, {"from_charge": "0", "to_charge": "+1", "above_valence_edge_in_hse06_ev": null, "below_conduction_edge_in_hse06_ev": null, "above_valence_edge_by_site_in_hse06_ev": [2.27, 3.5, null, 2.45, 2.44, 2.41], "notes_on_hse06": ["At 1 of the 6 sites there is no value, as a carrier lay away from the defect, the orbital nearest the gap wasn't the defect's, the changed state wasn't found on it, a calculation failed, or a relaxed state is in doubt. Any mean leaves such sites out."]}, {"from_charge": "0", "to_charge": "−1", "above_valence_edge_in_hse06_ev": null, "below_conduction_edge_in_hse06_ev": null, "above_valence_edge_by_site_in_hse06_ev": [5.04, null, null, 5.12, 5.09, null], "notes_on_hse06": ["At 3 of the 6 sites it lies within the conduction band.", "At 3 of the 6 sites there is no value, as a carrier lay away from the defect, the orbital nearest the gap wasn't the defect's, the changed state wasn't found on it, a calculation failed, or a relaxed state is in doubt. Any mean leaves such sites out."]}, {"from_charge": "−1", "to_charge": "0", "above_valence_edge_in_hse06_ev": null, "below_conduction_edge_in_hse06_ev": null, "above_valence_edge_by_site_in_hse06_ev": [1.42, 2.56, null, 1.7, 2.56, 2.19], "notes_on_hse06": ["At 1 of the 6 sites there is no value, as a carrier lay away from the defect, the orbital nearest the gap wasn't the defect's, the changed state wasn't found on it, a calculation failed, or a relaxed state is in doubt. Any mean leaves such sites out."]}], "u_by_charge_in_hse06_ev": {"+2": null, "+1": null, "0": null}, "neutral_formation_energy_as_first_relaxed_in_hse06_ev": {"mean": 5.26, "standard_deviation": 0.33, "sites": 6}, "neutral_formation_energy_as_first_relaxed_in_r2scan_ev": {"mean": 5.5, "standard_deviation": 0.33, "sites": 6}, "states_in_hse06": [{"charge": "+3", "sites_where_it_is_the_lowest_of_the_charges_tried_somewhere_in_the_gap": 3, "sites_where_the_lowest_charge_is_unknown_as_one_has_no_energy": 3, "sites_by_unpaired_electrons": {"0": 6}, "formation_energy_in_hse06_ev": {"mean": -4.98, "standard_deviation": 1.41, "sites": 6}, "formation_energy_in_r2scan_ev": {"mean": -2.66, "standard_deviation": 1.3, "sites": 6}}, {"charge": "+2", "sites_by_where_its_carriers_lie": {"on or beside the defect": 4, "bound, but perhaps away from the defect": 2}, "sites_where_it_is_the_lowest_of_the_charges_tried_somewhere_in_the_gap": 2, "sites_where_the_lowest_charge_is_unknown_as_one_has_no_energy": 3, "sites_by_unpaired_electrons": {"1": 6}, "sites_by_element_with_most_spin": {"Al": 6}, "formation_energy_in_hse06_ev": null, "formation_energy_in_r2scan_ev": null}, {"charge": "+1", "sites_by_where_its_carriers_lie": {"on or beside the defect": 5, "bound, but perhaps away from the defect": 1}, "sites_where_it_is_the_lowest_of_the_charges_tried_somewhere_in_the_gap": 3, "sites_where_the_lowest_charge_is_unknown_as_one_has_no_energy": 3, "sites_by_unpaired_electrons": {"0": 6}, "formation_energy_in_hse06_ev": null, "formation_energy_in_r2scan_ev": null}, {"charge": "0", "sites_by_where_its_carriers_lie": {"on or beside the defect": 5, "bound, but perhaps away from the defect": 1}, "sites_where_it_is_the_lowest_of_the_charges_tried_somewhere_in_the_gap": 0, "sites_where_the_lowest_charge_is_unknown_as_one_has_no_energy": 3, "sites_by_unpaired_electrons": {"1": 6}, "sites_by_element_with_most_spin": {"Al": 6}, "formation_energy_in_hse06_ev": null, "formation_energy_in_r2scan_ev": null}, {"charge": "−1", "sites_by_where_its_carriers_lie": {"on or beside the defect": 5, "bound, but perhaps away from the defect": 1}, "sites_where_it_is_the_lowest_of_the_charges_tried_somewhere_in_the_gap": 3, "sites_where_the_lowest_charge_is_unknown_as_one_has_no_energy": 3, "sites_by_unpaired_electrons": {"0": 6}, "formation_energy_in_hse06_ev": null, "formation_energy_in_r2scan_ev": null}], "film": {"cells": 6, "atoms_in_a_cell": {"Al": 48, "N": 16, "O": 48}, "atoms_of_all_its_cells_by_number_of_bonds_in_r2scan": {"Al": {"4": 186, "5": 93, "6": 9}, "N": {"3": 4, "4": 92}, "O": {"2": 8, "3": 255, "4": 25}}, "density_in_r2scan_rvv10_g_per_cm3": 3.16, "static_dielectric_constant_in_r2scan": 9.03, "electronic_dielectric_constant_in_r2scan": 3.19, "gap_in_hse06_ev": 4.57, "gap_in_r2scan_ev": 3.68, "cells_found_to_trap_one_hole_stably_with_nothing_added_in_hse06": "6 of 6", "level_of_that_hole_above_valence_edge_in_hse06_ev": {"mean": 0.97, "standard_deviation": 0.38, "sites": 6}, "cells_found_to_trap_one_electron_stably_with_nothing_added_in_hse06": "0 of 6"}, "run_times": ["a batch of r²SCAN relaxations in our DFT code, 201 runs (111 to 112 atoms): 11 to 1,532 s each on 16 vCPUs (AMD EPYC).", "a batch of r²SCAN single points in our DFT code, 6 runs (112 atoms): 9 to 14 s each on 16 vCPUs (AMD EPYC).", "a batch of HSE06 relaxations in our DFT code, 45 runs (2 to 112 atoms): 13 to 818 s each on 16 vCPUs (AMD EPYC, Intel Xeon).", "a batch of HSE06 single points in our DFT code, 12 runs (111 to 112 atoms): 21 to 538 s each on 16 vCPUs (AMD EPYC).", "a further r²SCAN relaxation in our DFT code, 12 runs (111 atoms): 23 to 87 s each on 8 vCPUs (Intel Xeon).", "a further r²SCAN relaxation in our DFT code, 79 runs (111 atoms): 37 to 193 s each on 4 vCPUs (Intel Xeon).", "a further HSE06 relaxation in our DFT code, 5 runs (111 atoms): 111 to 150 s each on 16 vCPUs (AMD EPYC, Intel Xeon).", "a further HSE06 single point in our DFT code, 16 runs (111 atoms): 66 to 434 s each on 8 vCPUs (Intel Xeon).", "a further HSE06 single point in our DFT code, 5 runs (111 atoms): 44 to 332 s each on 16 vCPUs (Intel Xeon).", "a further r²SCAN relaxation in our DFT code, 5 runs (111 atoms): 22 to 76 s each on 16 vCPUs (AMD EPYC, Intel Xeon).", "a further r²SCAN relaxation in our DFT code, 4 runs (111 atoms): 36 to 83 s each on 5 vCPUs (Intel Xeon).", "a further r²SCAN relaxation in our DFT code, 2 runs (111 atoms): 37 to 83 s each on 6 vCPUs (Intel Xeon).", "a further HSE06 relaxation in our DFT code, 4 runs (111 atoms): 68 to 194 s each on 8 vCPUs (Intel Xeon)."]}